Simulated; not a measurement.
{"fragment": "Ru(Me-amd)2(CO)2", "formula": "RuC10H18N4O2", "abbreviations": {"Me-amd": "N,N'-dimethylacetamidinate, C4H9N2"}, "face": "Ru(0001)", "about": "Part of a network of reactions for the thermal atomic layer deposition of Ru on itself. The slab was cut from the crystal at rev-vdW-DF2's lattice (a = 2.711, c = 4.276 Å), and is 6.4 Å thick, with its lowest 50% of atoms held. In rev-vdW-DF2's tests of this slab with Cl, CO and an adatom, a finer k-mesh than the energies' moved an energy of adsorption by up to 0.01 eV (0.5%), a wider cell (where the site was the same) by 0.01 eV (0.6%), and more held layers by 0.07 eV (3.3%), where the percentages are of those energies' mean size.", "method": "Plane-wave PAW DFT. rev-vdW-DF2 made the structures and vibrations, from starts that learned potentials proposed, and r²SCAN+rVV10, optB88-vdW and RPBE are single points on those structures. optB88-vdW is close kin to rev-vdW-DF2, so their agreement shows little, and RPBE has no dispersion, so it binds large fragments too weakly. A star marks what is adsorbed. Each fragment is alone in its cell on a clean face, where a film that grows is crowded and rough. Energies are electronic, with no zero-point energy unless they say so. The slab is Ru100, with its lowest 50 atoms held, in a cell of 1.59 nm² by 27.5 Å, with a dipole correction. Its k-mesh is 2×2 shifted for structures and 3×3 shifted for energies, which are extrapolated from a Gaussian smearing of 0.2 eV. Each energy had a search for lower electronic states. rev-vdW-DF2's also tested for a magnet, and the other methods have spin only where it found one. Free molecules and solids were relaxed in rev-vdW-DF2 too, in cells and meshes of their own, and each method has one cutoff for them and the slab. Atoms count as bonded within 1.22 times the sum of their covalent radii plus 0.1 Å, and hollows of different stacking aren't told apart. Wavenumbers are with the slab held still, so by the reduced mass the stretch of a bond to one of its atoms is too low, by up to about half where that atom is much the lighter.", "search": "The learned potential PET-MAD relaxed 64 starts, which were made by bringing the free molecule down onto the face, and as that could put its centre on the slab, 48 more that were docked. It then tried 32 changes to the lowest. Another learned potential relaxed 96 more starts. DFT relaxed 5 of the proposed structures. Its state came from none of those searches' starts, but from a second search or a saddle's descent.", "known_errors": ["Against 9 binding energies of H, O and small molecules on Ru, Rh and Ir, derived from measurements, the mean absolute error was 0.33 eV (29% of the mean size) in rev-vdW-DF2, 0.49 (43%) in r²SCAN+rVV10, 0.33 (29%) in optB88-vdW and 0.29 (25%) in RPBE. In rev-vdW-DF2, all of them were too strong. RPBE's error is mostly that of NH₃ and two alkanes, which it binds too weakly or not at all. In rev-vdW-DF2, 7 differences between them of over 0.2 eV (0.61 on average) were 25% off, and 100% had the right sign. So rev-vdW-DF2 missed our pass mark (0.2 eV and 25%, with differences under 50% off and 85% right in sign). Trends between faces are barely tested. No measured case had a halogen, a precursor or a large ligand, or was on Mo or a compound.", "In all 26 whole reactions that were checked against tabulated enthalpies (of metal halides, carbonyls and RuO₄), all four methods put the way from the gaseous precursor to the film too far uphill, by a mean 1.6 to 1.9 eV a molecule (47% to 57% of the mean size). Their spread doesn't show this error, and how it's shared among the steps is unknown.", "A random 75 early fragments were searched again, about three times as hard and from another seed. In rev-vdW-DF2 that found a state over 0.1 eV lower (3% of a mean formation energy) in 6 of them, by at most 0.8 eV. The larger ones among them had had about 50 to 65 starts on PET-MAD, where later ones have 112."], "adsorption_energy_eV": {"reaction": "Ru(Me-amd)2(CO)2(g) → Ru(Me-amd)2(CO)2*", "rev-vdW-DF2": -4.72, "r²SCAN+rVV10": -5.53, "optB88-vdW": -4.61, "RPBE": -0.78, "range": "4.75 eV, 121% of their mean size (0.92 eV without RPBE)", "signs": "agree"}, "formation_energy_eV": {"reaction": "Ru(solid) + 10 CH4(g) + 4 NH3(g) + 2 H2O(g) → Ru(Me-amd)2(CO)2* + 19 H2(g)", "rev-vdW-DF2": 8.43, "r²SCAN+rVV10": 9.4, "optB88-vdW": 8.07, "RPBE": 14.46, "range": "6.39 eV, 63% of their mean size (1.33 eV without RPBE)", "signs": "agree"}, "desorption": {"about": "Whole, by detailed balance with an ideal gas, assuming that every collision sticks with no barrier, on 15 sites a nm². It may react sooner. The adsorbate's atoms vibrate harmonically on a rigid slab, with imaginary modes and those under 50 cm⁻¹ raised to that, which understates the entropy of what is loosely bound.", "°C": [200, 300, 400], "rev-vdW-DF2_zero_point_change_on_adsorbing_eV": 0.03, "free_energy_of_adsorption_at_10_Pa_eV": {"rev-vdW-DF2": [-2.72, -2.29, -1.87], "r²SCAN+rVV10": [-3.53, -3.1, -2.68], "optB88-vdW": [-2.61, -2.19, -1.76]}, "log10_rate_constant_per_s": {"rev-vdW-DF2": [-25.3, -16.6, -10.4], "r²SCAN+rVV10": [-33.9, -23.7, -16.5], "optB88-vdW": [-24.2, -15.6, -9.6], "range": [9.7, 8.1, 6.9]}, "unbound_at_this_structure_or_too_weakly_bound_for_a_rate_in": ["RPBE"]}, "in_rev-vdW-DF2": {"bonded": "Ru to 2 Ru; N to 1 Ru (×3); H to 1 Ru; N to 2 Ru; C to 1 Ru", "bonds_to_the_slab_Å": {"Ru1–Ru(s)": [2.75, 2.8], "N6–Ru(s)": [2.13], "N12–Ru(s)": [2.17], "H18–Ru(s)": [1.98], "N21–Ru(s)": [2.19, 2.25], "N27–Ru(s)": [2.13], "C34–Ru(s)": [2.0]}, "own_bonds_Å": {"C2–N6": 1.47, "N6–C7": 1.32, "C7–C8": 1.51, "Ru1–N12": 2.22, "C7–N12": 1.4, "N12–C13": 1.48, "C17–N21": 1.47, "Ru1–C22": 2.17, "N21–C22": 1.42, "C22–C23": 1.51, "Ru1–N27": 2.17, "C22–N27": 1.38, "N27–C28": 1.47, "Ru1–C32": 1.86, "C32–O33": 1.17, "Ru1–C34": 2.03, "C34–O35": 1.21}, "bader_charge_e": -0.9, "bader_charges_e": {"Ru1": 0.72, "C2": 0.31, "N6": -1.09, "C7": 0.93, "C8": 0.01, "N12": -1.01, "C13": 0.3, "C17": 0.31, "N21": -0.99, "C22": 0.67, "C23": 0.03, "N27": -1.01, "C28": 0.31, "C32": 0.84, "O33": -1.14, "C34": 0.65, "O35": -1.12}, "work_function_eV": {"clean": 5.29, "with_it": 4.14}, "d_band_centre_of_the_bonded_atoms_when_clean_eV": -1.46, "largest_move_of_a_slab_atom_Å": 0.1, "wavenumbers_cm-1": "46 57 69 84 90 99 111 122 130 142 153 160 164 184 200 210 215 218 231 246 250 259 275 285 293 328 328 369 394 396 405 407 420 439 447 463 485 496 513 526 533 546 555 587 601 756 783 919 934 989 1001 1002 1006 1042 1065 1076 1079 1079 1085 1089 1093 1111 1120 1231 1253 1316 1322 1350 1358 1362 1382 1389 1391 1396 1401 1408 1412 1419 1423 1436 1445 1450 1451 1482 1503 1616 1904 2669 2873 2883 2901 2921 2922 2938 2939 2947 2963 2977 2986 2993 2993 3028 3043 3079 3094", "poses_and_their_eV_above_it_on_the_structures_mesh": [["Ru to 2 Ru; N to 1 Ru (×3); H to 1 Ru; N to 2 Ru; C to 1 Ru", 0.0], ["Ru to 3 Ru; N to 1 Ru; C to 3 Ru (×2); O to 1 Ru (×2)", 1.07], ["Ru to 1 Ru; N to 1 Ru (×2); C to 1 Ru (×2); O to 1 Ru", 1.34], ["Ru to 2 Ru; N to 1 Ru (×2); C to 1 Ru; C to 3 Ru; O to 1 Ru", 1.39]], "structure_Å": "Ru1 0.00 0.00 2.43; C2 -3.76 2.64 2.91; H3 -4.60 2.22 2.33; H4 -3.77 2.16 3.90; H5 -3.96 3.72 3.02; N6 -2.51 2.41 2.18; C7 -1.37 2.52 2.84; C8 -1.32 3.09 4.23; H9 -0.67 2.51 4.89; H10 -0.90 4.11 4.17; H11 -2.30 3.18 4.69; N12 -0.16 2.20 2.22; C13 1.02 2.85 2.84; H14 1.93 2.49 2.34; H15 1.13 2.61 3.91; H16 0.98 3.95 2.71; C17 -3.42 -0.72 2.56; H18 -4.06 -0.05 1.93; H19 -3.09 -0.06 3.38; H20 -4.08 -1.51 2.94; N21 -2.27 -1.28 1.83; C22 -1.27 -1.74 2.73; C23 -1.71 -2.33 4.04; H24 -2.24 -3.27 3.84; H25 -0.86 -2.55 4.70; H26 -2.39 -1.67 4.59; N27 -0.09 -2.15 2.14; C28 0.85 -2.96 2.94; H29 0.98 -2.56 3.95; H30 1.83 -2.93 2.44; H31 0.51 -4.01 2.96; C32 0.32 0.08 4.25; O33 0.55 0.12 5.40; C34 1.96 -0.11 1.94; O35 3.02 -0.20 2.52; Ru(s) -1.47 -0.16 0.05; Ru(s) 1.36 -0.09 0.03; Ru(s) -2.75 2.28 0.07; Ru(s) -0.07 2.27 0.06; Ru(s) -4.18 -0.09 -0.05; Ru(s) -2.76 -2.44 0.04; Ru(s) -0.03 -2.45 0.03"}, "run_times": ["a search for a fragment's poses with the learned potential PET-MAD (135 atoms): 962 s on 16 vCPUs (AMD EPYC).", "relaxations with a learned potential, and not DFT (135 atoms): 51 s on one shared H100.", "rev-vdW-DF2 relaxation of a slab, 6 runs (100 to 135 atoms): 82 to 1,446 s each on 16 vCPUs (AMD EPYC, Intel Xeon).", "rev-vdW-DF2 single point on a slab, with a search for lower electronic states, 3 runs (100 to 135 atoms): 43 to 1,477 s each on 16 vCPUs (AMD EPYC).", "r²SCAN+rVV10 single point on a slab, with a search for lower electronic states, 2 runs (100 to 135 atoms): 330 to 1,098 s each on 16 vCPUs (AMD EPYC, Intel Xeon).", "optB88-vdW single point on a slab, with a search for lower electronic states, 2 runs (100 to 135 atoms): 94 to 162 s each on 16 vCPUs (AMD EPYC).", "RPBE single point on a slab, with a search for lower electronic states, 2 runs (100 to 135 atoms): 73 to 296 s each on 16 vCPUs (AMD EPYC, Intel Xeon).", "rev-vdW-DF2 force constants of an adsorbate by finite differences in the DFT code, 6 runs (135 atoms): 1,267 to 3,258 s each on 16 vCPUs (AMD EPYC, Intel Xeon)."]}